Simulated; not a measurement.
{"formula": "Y6SeS5", "space_group": "C2/m", "property": "optical response and colour of a metal", "method": {"name": "r²SCAN", "program": "dft", "known_error": "In our tests on 21 metals, its reflectance near 633 nm missed the measured one by 4 percentage points in the median, but by 19 to 28 in copper, TiN and AuAl₂, and in an earlier test by 38 in VN."}, "notes": ["The spectrum is that of independent particles, without local fields or spin–orbit coupling. The free electrons' damping isn't calculated, but taken as 0.1 eV. The transitions between bands are smeared by 0.1 eV, and their lifetimes, which would smooth peaks and dips, are left out.", "A reflectance is a flat surface's at normal incidence, and the colour is that of its mirror reflection in daylight. They and ε are means over polarisations. The film is free-standing and has that mean ε, and the sunlight is AM1.5G. The sphere is far smaller than the wavelength, and a value for a range is a mean over photon energy.", "The lowest plasmon is taken as the first energy at which ε₁ rises through zero with an ε₂ under 2, or under 5 if that zero is sharp. The strongest peak of energy loss can lie far higher."], "values": {"unscreened_plasma_energy_of_free_electrons_eV": 4.55, "least_unscreened_plasma_energy_over_polarisations_eV": 3.55, "polarisation_of_plasmon_and_onset": "in the direction in which the crystal conducts best", "lowest_plasmon_eV": 2.99, "interband_onset_eV": null, "width_of_clear_window_above_plasmon_eV": 0.0, "reflectance_percent": {"450 nm": 39, "550 nm": 71, "633 nm": 80, "650 nm": 81}, "permittivity_at_633_nm": {"ε1": -7.9, "ε2": 3.1}, "interband_ε2": {"0.5 eV": 42, "0.75 eV": 38, "1 eV": 26, "1.25 eV": 10, "1.5 eV": 5.6, "2 eV": 2.7, "3 eV": 1.5, "5 eV": 3.7}, "plasmonic_quality_−ε1/ε2_at_633_nm": 2.6, "colour_CIELAB": {"L*": 87, "a*": -3, "b*": 29, "C*": 30}, "sunlight_absorbed_by_an_opaque_piece_percent": 27, "daylight_through_a_10_nm_film_percent": 71, "width_of_hyperbolic_range_eV": 0.0, "absorption_of_a_small_sphere_in_water_um2_per_um3": {"400 to 700 nm": 61, "700 to 1350 nm": 3.4}, "mean_interband_ε2_from_800_to_2500_nm": 23}, "structure": {"cell": {"a": 6.819, "b": 11.818, "c": 6.824, "beta": 109.45}, "sites": [["Y", "4i", 0.2537, 0, 0.7367], ["Y", "8j", 0.2405, 0.3288, 0.7339], ["Se", "2a", 0, 0, 0], ["S", "2d", 0, 0.5, 0.5], ["S", "4g", 0, 0.3328, 0], ["S", "4h", 0, 0.1628, 0.5]], "relaxed_in": "r²SCAN", "starting_structure": "a calculated one from the Alexandria database"}, "ground_state": {"method": "r²SCAN", "program": "dft", "energy_above_hull_meV_per_atom": 8, "magnetic_order": "none"}, "notes_on_the_results": {"notes": ["The free electrons' plasma energy is 4.55 eV (5.1 at 3° from a, 4.9 along b and 3.5 nearly perpendicular to the ab plane). The plasmon is given for light polarised in the direction in which the crystal conducts best. With the transitions between bands, the lowest plasmon lies at 2.99 eV, where that polarisation's ε₁ rises through zero and ε₂, with the free electrons' part, is 1.4.", "For light polarised in the direction in which the crystal conducts best, the ε₂ of the transitions between bands is already over 1 at 0.3 eV, the lowest energy that is looked at, so no onset is given. But it falls under 1 higher up. Counting only energies below 5 eV, it stays there longest from 3.46 eV, and that stretch ends at 3.96 eV. It is over 1 at the plasmon, so no clear window, in which it would stay under 1, opens there.", "At 633 nm, depending on the polarisation, the reflectance runs from 76 to 83%, a contrast of 6 points by the unrounded values.", "Between 0.5 and 5 eV, a small sphere of it in water absorbs with its most prominent peak at 2.38 eV, where its cross-section for each volume is 123 μm² per μm³ and ε is −3.2 + 1.7i for the polarisation that absorbs most. The sphere's plasmon needs ε₁ near −3.5 and a small ε₂.", "From 0.57 eV to 0.84 eV, ε₁ is negative for one polarisation and positive for another, and that is the widest of several such stretches. But to count as hyperbolic it has to be larger in size than ε₂ in both, and no such range is 0.05 eV wide. Within that stretch it comes nearest at 0.68 eV, where ε is −84 + 31i along b and 32 + 45i perpendicular to the ab plane."]}, "run_times": {"this_property": ["r²SCAN single point with independent-particle optics (12 atoms, 294 k-points, 162 bands, k·p interpolation between the k-points): 72 s on 16 vCPUs (AMD EPYC)."]}}